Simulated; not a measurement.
{"formula": "ZnO", "space_group": "F-43m", "property": "point defect", "of": {"defect": "Mg on Zn's site"}, "method": {"name": "HSE06 supercell at one k-point, with the atoms held where r²SCAN left them after a search in PBEsol, and corrected for its size", "program": "VASP 6.6.1, with our DFT code for the band gap and the permittivities, and pydefect 0.10.1 for the correction", "known_error": "This sort of defect wasn't checked systematically, but donors' levels deeper than 0.1 eV were 0.3 eV from measured ones on average, and anion vacancies' 0.5 eV."}, "notes": ["VASP then ran HSE06 on one of the defect's structures and on the perfect cell, with the atoms held. Those are the states that were stable in r²SCAN or might become so, and the hybrid hasn't tested any other charge. The valence-band top is the perfect cell's highest level, moved by r²SCAN's step from its k-point to the true top, and the gap of 2.4 eV is HSE06's by our DFT code.", "An electron that might trap itself beside it wasn't sought. Only the nearest neighbours are listed, so longer bonds may be left out.", "The remaining notes are on the crystal's structure and ground state.", "A real form can lie above another if it is made at high pressure or temperature. DFT can also misrank two forms, as r²SCAN puts rutile above anatase, and hcp Co above bcc.", "The gap of an oxide of Zn, Cd, In or tetravalent Sn in r²SCAN is often half the real one."], "caution": "Some of these results are doubtful; see the notes after them.", "values": {"host_band_gap_eV": 2.4, "stable_charges": [0], "transition_levels": []}, "structure": {"cell": {"a": 4.553}, "sites": [["Zn", "4a", 0, 0, 0], ["O", "4c", 0.25, 0.25, 0.25]], "relaxed_in": "r²SCAN", "starting_structure": "a calculated one from the Materials Project"}, "ground_state": {"method": "r²SCAN", "program": "our DFT code", "energy_above_hull_meV_per_atom": 9, "magnetic_order": "none"}, "notes_on_the_results": {"notes": ["Charges from +2 to −2 were calculated, in a supercell of 54 atoms whose images lie 9.7 Å apart. There, at one mean-value k-point, away from Γ, VASP relaxed 13 defect structures with PBEsol, and then, with r²SCAN, the best at each charge that the defect held. A relaxation stops, often at its first step in the second functional, once it is predicted to gain under 4 meV more in the first or 8 meV in the second, and that gain is counted. One that runs out of steps may have up to 50 meV left. The size correction (after Kumagai and Oba) uses a static permittivity of 9.3.", "The defect is neutral at every Fermi level, with no level found in the gap. No positive state was found to be stable in the gap. No negative state was found to be stable in the gap.", "Counting from the valence-band top, the study from r²SCAN's energies, in the same gap, has no level in the gap.", "At a charge of 0, it has 4 O at 1.96 Å, where Zn had 4 O at 1.97 Å.", "HSE06 often makes so wide a gap too narrow, by a few tenths of an eV or, in the widest, by over 2 eV, so levels may lie further from one edge or both than is given, and one just inside the true gap may be missed.", "The remaining notes are on the crystal's structure and ground state.", "The crystal lies 9 meV per atom above another structure of this formula, a measured one (COD 2300450) in space group P6_3mc."]}, "run_times": {"this_property": ["Our DFT code, r²SCAN single point (2 atoms, 7×7×7 k-mesh): 4 s on 4 vCPUs (AMD EPYC).", "Our DFT code, HSE06 single point (2 atoms, 9×9×9 k-mesh): 6 s on 16 vCPUs (AMD EPYC).", "Our DFT code, r²SCAN single point with band energies (2 atoms, 9×9×9 k-mesh, bands at 4 k-points): 6 s on 4 vCPUs (Intel Xeon).", "Our DFT code, r²SCAN DFPT Γ-point phonons, permittivity and Born charges with their ground state (2 atoms, 10×10×10 k-mesh, further k-points of its own for the field's response): 13 s on 4 vCPUs (AMD EPYC).", "pydefect, finite-size charge corrections, 13 runs: 2 to 3 s each on 4 vCPUs (AMD EPYC), summing to 32 s.", "Its runs, timed or not, include those on the perfect crystal, and the semilocal search for the defect's structures."]}}